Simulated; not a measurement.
{"formula": "BaCu2GeS4", "space_group": "I-42m", "property": "refractive index and optical absorption", "method": {"name": "r²SCAN by independent particles, moved to HSE06's gap, without excitons, local fields, phonons or spin–orbit coupling", "program": "dft", "known_error": "In our tests on 54 crystals with direct gaps over 1.2 eV, it missed the refractive index measured below the gap by 3% on average, while Abbe numbers were about a quarter too high, and absorption near the edge was often only half the measured."}, "notes": ["The onsets share the error of HSE06's gap. In our tests on 80 compounds of Cu or Ag, HSE06 missed the measured gap by 0.35 eV on average, and was usually too narrow.", "Coordinates of k are in the reciprocal axes of the conventional cell.", "The remaining notes are on the crystal's structure and ground state.", "r²SCAN puts Cu's and Ag's filled d levels too high, so such a compound's gap is typically 0.6 to 1.1 eV too narrow, and can close."], "caution": "Some of these results are doubtful; see the notes after them.", "structure": {"cell": {"a": 6.348, "c": 8.516}, "sites": [["Ba", "2a", 0, 0, 0], ["Cu", "4d", 0, 0.5, 0.25], ["Ge", "2b", 0, 0, 0.5], ["S", "8i", 0.1953, 0.1953, 0.3389]], "relaxed_in": "r²SCAN", "starting_structure": "a calculated one from the Alexandria database"}, "values": {"refractive_index_at_long_wavelengths": 2.53, "electronic_permittivity": 6.39, "refractive_index_at_589_nm": 2.74, "refractive_index_at_589_nm_by_polarisation": {"across c": 2.82, "along c": 2.57}, "birefringence_at_long_wavelengths": 0.179, "birefringence_at_589_nm": 0.245, "abbe_number": null, "onset_of_direct_absorption_at_1_per_μm_eV": 2.66, "onset_above_band_gap_eV": 0.72, "onset_of_direct_absorption_at_10_per_μm_eV": 3.0, "direct_absorption_at_589_nm_per_μm": 0.0062, "efficiency_of_an_ideal_solar_cell_0.5_μm_thick_by_direct_absorption_percent": 7.2}, "ground_state": {"method": "r²SCAN", "program": "dft", "energy_above_hull_meV_per_atom": 63, "magnetic_order": "none"}, "notes_on_the_results": {"notes": ["Every transition is moved up by 0.83 eV, which makes the least direct gap 1.94 eV, as in HSE06. That is also its band gap.", "The transition across r²SCAN's least direct gap, at the zone-boundary point k = (0, 0, 1), is forbidden or nearly so: its Kane energy 2|p|²/m is under 0.01 eV. The first transition at that point whose mean Kane energy is 1 eV or more lies 1.84 eV higher.", "Direct absorption that is under 1 per μm, but can still matter in a thick piece, begins at the least direct gap of 1.94 eV.", "Some polarisation reaches 1 per μm at 2.62 eV, and at 2.72 eV all of them do, a spread of 0.10 eV. By axis, it is first reached at 2.72 eV across c and 2.62 eV along c.", "Up to 9 eV, the mean ε₂, smoothed by 0.1 eV, has peaks of 7.4 at 4.2 eV and 8.5 at 7.7 eV.", "Light of 589 nm lies above the direct gap, so the index there is the real part of a complex one, which we haven't tested and which can change fast with the wavelength. The mean index rises by 0.2396 from 656 to 486 nm, for an Abbe number of 7.3, which doesn't count, since the crystal absorbs at or near those wavelengths.", "Sunlight (AM1.5G) offers 15.9 mA/cm² above the band gap of 1.94 eV, of which a film 500 nm thick on a mirror, with no reflection at its front, absorbs 4.9. With only the radiative loss of a perfect absorber with that gap, a film's efficiency would be 7.2%.", "The remaining notes are on the crystal's structure and ground state.", "The crystal lies 63 meV per atom above another structure of this formula, one from the Materials Project in space group P3_121."]}, "run_times": {"this_property": ["HSE06 single point with band energies (8 atoms, 5×5×5 k-mesh, bands at 3 k-points): 25 s on 16 vCPUs (AMD EPYC).", "r²SCAN single point with independent-particle optics (8 atoms, 5×5×5 k-mesh, 81 bands, k·p interpolation between the k-points): 32 s on 4 vCPUs (AMD EPYC).", "r²SCAN single point with independent-particle optics (8 atoms, 5×5×5 k-mesh, 1 k-point for the optics, 18 empty bands): 12 s on 4 vCPUs (AMD EPYC).", "Together these used 9.6 vCPU-minutes."]}}